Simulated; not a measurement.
{"material": "amorphous SiO₂/largely crystalline HfO₂ with an oxide layer of 75% Ta and 25% Cs", "family": "dipole layers between amorphous silica and largely crystalline hafnia", "design": {"dopant": "Ta", "codopant": "Cs", "share": 25}, "added_cations_1e14_per_cm2": {"Cs": 1.81, "Ta": 5.44}, "method": "Learned potentials made this structure. NEP89 quenched the two films, and PET-MAD relaxed them, and then, with every mass set to 25 u, melted the middle of the stack at 5000 K, held it at 3200 K for 4.5 ps, cooled it to 1400 K in 9 ps and then to 100 K, and relaxed it. r²SCAN at 500 eV (PAW, Γ point, dipole correction) then relaxed it for up to 12 steps, towards 0.12 eV/Å. Atoms tagged 0 stayed where the potentials put them, and those tagged 2 moved as one body. The undoped stacks' and crystalline oxides' values were calculated beforehand in the DFT code, with the same PAW files. A threshold shift is the vacuum step of a blank, which is the same stack with a layer of HfO₂, less this stack's.", "check_against_measurements": "This method missed its check: for six elements, differences between mean shifts were 0.32 V off, where 0.25 was allowed and predicting no change gives 0.44. That supports a large change's direction, and not its size. The other quantities are unchecked. No measured shift was compared for Cs.", "limits": "There is no silicon channel, gate metal or fixed charge, and the layer was put at the interface by hand. The potentials have no explicit long-range electrostatics. PET-MAD's energies favour large dipoles more than r²SCAN's do, so it probably exaggerates differences between layers. The slab's free faces can set its gap. The melt's height is fixed by an assumed volume for each oxide, which the added thickness mostly repeats.", "note": "This is one small glass. Its step scatters from glass to glass by 0.6 to 1.2 V, depending on the layer, so only the mean of many is a prediction. A state's shares are as the DFT code divides it among the atoms, and another division would give other shares.", "zero_of_the_shifts": "The blank only adds HfO₂ to HfO₂, which should shift nothing, yet its vacuum step lies 0.26 ± 0.05 V from that of the stack with no layer, for an unknown cause. So the zero of these shifts is unsure by about that much, and those from the blank were mostly more negative than the measured ones.", "threshold_shift_of_all_cells_V": {"mean": -0.837, "standard_error": 0.093, "cells": 128, "mean_from_the_stack_with_no_layer": -0.572}, "r2SCAN": {"vacuum_step_hafnia_less_silica_eV": -0.2, "slab_gap_eV": 3.631, "highest_filled_state_shares": {"Si": 0.0, "O": 0.94, "Hf": 0.04, "Ta": 0.01, "Cs": 0.0}, "lowest_empty_state_shares": {"Si": 0.01, "O": 0.34, "Hf": 0.01, "Ta": 0.64, "Cs": 0.0}, "threshold_shift_V": -1.328, "largest_force_left_eV_per_angstrom": 0.936, "dopants": {"Cs": {"effective_coordination_number": 6.81, "oxygen_bond_angstrom": 3.084, "share_of_its_oxygens_on_Si": 0.27, "share_of_its_oxygens_on_Hf": 0.4}, "Ta": {"effective_coordination_number": 4.55, "oxygen_bond_angstrom": 1.903, "share_of_its_oxygens_on_Si": 0.26, "share_of_its_oxygens_on_Hf": 0.43}}, "Si_O_Si_bridges": 45, "oxygens_on_one_Si": 6, "O_O_bonds": 0}, "structure_from_the_learned_potentials": {"cell_angstrom": [10.5, 10.5, 30.0], "elements": "Si O O O O O O O O O Si O Si O O Si Si Si O O O O Si O O O O O Si O O Si O O O Si Si O O O O O O O O Si O Si O O Si Si Si O Si Si Si Si O O Si O O Si O O O Si O O Si O O O Hf Hf Hf O O Hf Hf O O O O Hf O O O Hf O O Hf O O O Hf O O Hf Hf Hf O Hf O O O O Hf O Hf O O O Hf Hf O O O O Hf O Hf O Hf O O O O Hf O O O O O O O Hf O O O O Hf Hf Ta O O Ta O O Cs Ta O O O O O Cs Ta Ta Ta O O O O O O O", "tags": "101111111000101100001001001001001111110001001000101111111000110011000111211211111111222211121212121221211221222221112122212122121222112111211222111111111111111111111111", "positions_angstrom": [[6.672, 3.706, 11.106], [1.604, 3.578, 8.663], [9.024, 1.748, 9.484], [3.024, 2.903, 10.695], [6.007, 4.328, 12.456], [8.401, 9.789, 9.928], [9.718, 1.094, 11.939], [6.496, 4.764, 9.887], [5.975, 9.084, 10.478], [5.848, 6.997, 9.026], [1.526, 3.075, 7.13], [8.261, 9.441, 5.399], [9.422, 2.32, 10.916], [1.726, 1.472, 7.065], [10.221, 6.829, 12.175], [1.142, 6.747, 11.34], [8.939, 3.014, 6.045], [4.393, 4.19, 7.072], [9.164, 0.213, 7.522], [5.529, 4.785, 6.014], [4.089, 0.472, 10.496], [5.599, 0.946, 6.227], [9.341, 0.075, 5.904], [0.142, 9.35, 12.744], [7.541, 5.536, 7.583], [2.897, 3.779, 6.466], [4.485, 1.748, 12.631], [0.413, 10.182, 5.642], [8.28, 0.438, 8.842], [2.253, 7.212, 12.431], [4.138, 5.215, 8.305], [7.196, 8.347, 6.031], [1.539, 5.267, 10.79], [8.111, 8.523, 12.182], [1.168, 10.305, 10.479], [0.581, 0.188, 11.965], [1.711, 9.074, 9.505], [5.758, 2.484, 10.572], [1.435, 9.415, 7.882], [3.192, 10.084, 5.994], [8.231, 4.339, 5.342], [0.334, 3.097, 10.913], [5.116, 2.912, 7.768], [6.744, 0.899, 8.557], [8.093, 7.233, 9.942], [7.1, 5.345, 6.024], [7.702, 2.66, 7.069], [7.386, 6.855, 8.527], [3.272, 8.68, 9.861], [7.171, 6.848, 5.343], [1.67, 3.736, 10.256], [5.124, 5.629, 9.55], [4.317, 1.939, 11.038], [8.205, 3.282, 11.434], [4.588, 9.636, 9.767], [9.542, 8.146, 12.915], [7.564, 8.624, 10.662], [1.708, 10.411, 6.626], [7.702, 8.119, 7.56], [9.097, 1.572, 5.253], [4.529, 5.032, 12.5], [6.292, 0.902, 18.976], [4.488, 10.1, 8.223], [6.295, 1.896, 7.366], [0.964, 7.727, 10.04], [1.677, 1.1, 12.819], [5.653, 8.899, 6.049], [4.717, 10.113, 6.614], [10.487, 3.394, 6.556], [3.415, 4.012, 13.148], [3.155, 7.123, 13.789], [4.284, 5.548, 10.934], [4.555, 6.029, 24.747], [0.987, 5.976, 21.11], [4.801, 6.233, 19.359], [5.994, 9.532, 23.22], [10.181, 2.568, 19.369], [0.752, 5.717, 17.078], [3.496, 8.62, 14.345], [7.62, 0.846, 20.526], [2.177, 7.644, 20.593], [3.79, 0.907, 14.907], [7.7, 6.102, 15.883], [6.265, 6.019, 21.094], [2.113, 6.031, 24.695], [0.744, 2.532, 23.215], [9.806, 9.531, 24.746], [4.879, 0.782, 22.929], [9.029, 0.894, 19.034], [4.739, 2.313, 19.502], [8.666, 2.657, 20.793], [10.128, 7.782, 22.932], [5.286, 9.536, 19.073], [4.88, 7.78, 22.933], [0.527, 7.863, 19.326], [10.129, 4.282, 22.931], [10.267, 9.714, 18.993], [2.113, 2.532, 24.688], [4.622, 9.834, 17.119], [8.66, 4.28, 24.324], [5.997, 2.531, 23.225], [7.643, 4.437, 20.59], [9.806, 6.031, 24.746], [7.615, 7.73, 20.655], [4.214, 4.278, 19.446], [4.879, 4.28, 22.932], [2.155, 0.779, 22.733], [8.829, 6.114, 20.596], [0.745, 6.032, 23.22], [2.114, 9.535, 24.693], [3.407, 4.279, 24.321], [7.364, 2.534, 24.702], [7.407, 4.277, 22.74], [3.36, 2.548, 20.958], [2.556, 4.461, 20.652], [0.079, 5.88, 19.051], [7.407, 0.786, 22.74], [0.789, 2.314, 21.115], [7.406, 7.781, 22.739], [4.554, 9.53, 24.744], [3.407, 0.779, 24.318], [9.057, 4.279, 18.867], [5.994, 6.03, 23.222], [3.611, 6.156, 21.095], [3.408, 7.78, 24.322], [7.364, 9.534, 24.693], [6.284, 9.592, 21.016], [2.157, 4.283, 22.734], [7.898, 3.429, 16.497], [8.659, 7.78, 24.323], [9.808, 2.53, 24.744], [10.128, 0.78, 22.928], [3.852, 8.237, 19.597], [1.1, 4.066, 19.308], [4.555, 2.528, 24.747], [6.534, 4.854, 18.806], [1.265, 9.568, 21.031], [2.194, 0.873, 20.68], [7.364, 6.032, 24.695], [9.773, 9.132, 17.208], [6.348, 7.744, 19.088], [2.157, 7.781, 22.738], [0.744, 9.531, 23.219], [8.66, 0.781, 24.323], [1.787, 1.983, 16.958], [8.92, 6.661, 17.951], [6.19, 2.579, 20.992], [8.614, 7.841, 16.331], [3.376, 2.28, 17.875], [2.339, 8.326, 16.833], [10.065, 4.505, 14.434], [2.979, 2.14, 13.735], [9.295, 7.913, 14.476], [4.307, 6.169, 17.33], [0.117, 2.622, 17.302], [7.149, 8.786, 16.477], [2.047, 2.876, 15.266], [7.048, 0.933, 15.558], [7.812, 4.962, 17.38], [3.287, 9.736, 15.886], [2.488, 6.478, 16.942], [2.455, 6.284, 14.975], [2.364, 6.221, 18.956], [1.133, 0.854, 18.904], [3.926, 0.388, 19.809], [1.693, 0.232, 16.272], [8.788, 9.353, 20.384], [4.544, 6.383, 13.375]]}, "structure_after_r2SCAN": {"cell_angstrom": [10.5, 10.5, 30.0], "elements": "Si O O O O O O O O O Si O Si O O Si Si Si O O O O Si O O O O O Si O O Si O O O Si Si O O O O O O O O Si O Si O O Si Si Si O Si Si Si Si O O Si O O Si O O O Si O O Si O O O Hf Hf Hf O O Hf Hf O O O O Hf O O O Hf O O Hf O O O Hf O O Hf Hf Hf O Hf O O O O Hf O Hf O O O Hf Hf O O O O Hf O Hf O Hf O O O O Hf O O O O O O O Hf O O O O Hf Hf Ta O O Ta O O Cs Ta O O O O O Cs Ta Ta Ta O O O O O O O", "tags": "101111111000101100001001001001001111110001001000101111111000110011000111211211111111222211121212121221211221222221112122212122121222112111211222111111111111111111111111", "positions_angstrom": [[6.585, 3.738, 11.165], [1.604, 3.578, 8.663], [8.986, 1.774, 9.465], [2.922, 2.894, 10.746], [5.94, 4.443, 12.49], [8.387, 9.773, 9.906], [9.621, 1.075, 11.888], [6.446, 4.753, 9.903], [5.94, 9.091, 10.46], [5.848, 6.997, 9.026], [1.526, 3.075, 7.13], [8.261, 9.441, 5.399], [9.342, 2.336, 10.914], [1.726, 1.472, 7.065], [10.16, 6.828, 12.081], [1.072, 6.758, 11.242], [8.939, 3.014, 6.045], [4.393, 4.19, 7.072], [9.164, 0.213, 7.522], [5.529, 4.785, 6.014], [4.054, 0.49, 10.5], [5.599, 0.946, 6.227], [9.341, 0.075, 5.904], [0.051, 9.337, 12.733], [7.541, 5.536, 7.583], [2.897, 3.779, 6.466], [4.304, 1.764, 12.703], [0.413, 10.182, 5.642], [8.28, 0.438, 8.842], [2.195, 7.322, 12.25], [4.138, 5.215, 8.305], [7.196, 8.347, 6.031], [1.492, 5.276, 10.737], [8.05, 8.506, 12.151], [1.09, 10.278, 10.457], [0.483, 0.171, 11.932], [1.674, 9.067, 9.491], [5.664, 2.509, 10.674], [1.435, 9.415, 7.882], [3.192, 10.084, 5.994], [8.231, 4.339, 5.342], [0.242, 3.131, 10.896], [5.116, 2.912, 7.768], [6.744, 0.899, 8.557], [8.085, 7.233, 9.935], [7.1, 5.345, 6.024], [7.702, 2.66, 7.069], [7.386, 6.855, 8.527], [3.233, 8.694, 9.852], [7.171, 6.848, 5.343], [1.601, 3.736, 10.257], [5.101, 5.647, 9.562], [4.225, 1.935, 11.116], [8.119, 3.28, 11.457], [4.549, 9.652, 9.777], [9.477, 8.116, 12.846], [7.52, 8.628, 10.639], [1.708, 10.411, 6.626], [7.702, 8.119, 7.56], [9.097, 1.572, 5.253], [4.446, 5.145, 12.528], [5.485, 1.232, 18.814], [4.488, 10.1, 8.223], [6.295, 1.896, 7.366], [0.899, 7.706, 9.923], [1.556, 1.094, 12.756], [5.653, 8.899, 6.049], [4.717, 10.113, 6.614], [10.487, 3.394, 6.556], [3.327, 4.12, 13.136], [2.953, 7.26, 13.692], [4.249, 5.62, 10.938], [3.725, 6.366, 24.544], [0.164, 6.312, 20.87], [4.036, 6.539, 19.252], [5.163, 9.869, 23.018], [9.402, 2.911, 19.091], [0.133, 5.935, 16.801], [3.176, 8.79, 14.221], [6.837, 1.213, 20.328], [1.344, 7.972, 20.394], [3.43, 1.164, 14.972], [6.677, 6.551, 15.698], [5.471, 6.363, 20.896], [1.283, 6.368, 24.493], [-0.087, 2.868, 23.012], [8.975, 9.868, 24.544], [4.049, 1.119, 22.726], [8.213, 1.258, 18.783], [3.928, 2.646, 19.366], [7.88, 3.001, 20.551], [9.298, 8.118, 22.73], [4.48, 9.851, 18.993], [4.05, 8.117, 22.731], [-0.263, 8.219, 19.024], [9.299, 4.619, 22.728], [9.389, 10.022, 18.686], [1.283, 2.868, 24.486], [4.112, 9.937, 16.976], [7.829, 4.616, 24.121], [5.166, 2.868, 23.023], [6.894, 4.786, 20.389], [8.975, 6.367, 24.544], [6.835, 8.082, 20.481], [3.414, 4.596, 19.305], [4.049, 4.616, 22.73], [1.324, 1.115, 22.531], [8.024, 6.492, 20.318], [-0.086, 6.368, 23.018], [1.283, 9.871, 24.491], [2.577, 4.615, 24.119], [6.534, 2.87, 24.5], [6.577, 4.613, 22.537], [2.521, 2.848, 20.778], [1.734, 4.773, 20.473], [-0.645, 6.203, 18.728], [6.576, 1.123, 22.537], [-0.043, 2.63, 20.868], [6.576, 8.117, 22.536], [3.724, 9.867, 24.542], [2.577, 1.116, 24.116], [8.306, 4.63, 18.653], [5.163, 6.366, 23.02], [2.774, 6.466, 20.929], [2.578, 8.116, 24.12], [6.534, 9.871, 24.491], [5.49, 9.924, 20.845], [1.327, 4.619, 22.532], [7.266, 3.942, 16.213], [7.828, 8.117, 24.12], [8.977, 2.866, 24.541], [9.298, 1.117, 22.726], [3.082, 8.53, 19.484], [0.343, 4.382, 19.063], [3.724, 2.865, 24.545], [5.774, 5.109, 18.648], [0.439, 9.876, 20.848], [1.339, 1.174, 20.47], [6.534, 6.369, 24.493], [8.66, 9.472, 16.97], [5.61, 8.081, 18.882], [1.326, 8.117, 22.536], [-0.086, 9.868, 23.016], [7.829, 1.117, 24.121], [1.107, 2.177, 16.72], [8.274, 6.905, 17.52], [5.396, 2.9, 20.817], [7.897, 8.101, 15.803], [2.617, 2.589, 17.691], [1.764, 8.531, 16.592], [9.456, 4.595, 14.342], [2.724, 2.29, 13.681], [9.196, 7.771, 14.394], [3.671, 6.389, 17.212], [-0.57, 2.86, 17.001], [6.69, 9.141, 15.136], [1.494, 3.011, 14.998], [6.506, 1.272, 15.899], [7.01, 5.39, 17.182], [2.795, 9.908, 15.726], [1.875, 6.679, 16.732], [2.07, 6.463, 14.787], [1.599, 6.575, 18.738], [0.336, 1.104, 18.638], [3.084, 0.707, 19.605], [1.16, 0.417, 16.03], [7.982, 9.712, 20.145], [4.37, 6.498, 13.402]]}, "run_times": ["melt and quench of 2 cells with the learned potential PET-MAD, 64 runs (168 atoms): 2,110 to 6,771 s each on 4 vCPUs (AMD EPYC, Intel Xeon).", "r²SCAN relaxation, 128 runs (168 atoms): 144 to 1,174 s each on 16 vCPUs (AMD EPYC, Intel Xeon).", "HSE06 single point, 4 runs (168 atoms): 467 to 1,101 s each on 16 vCPUs (AMD EPYC)."]}